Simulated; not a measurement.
{"formula": "SrCa2Au2", "space_group": "P4/mbm", "property": "electric field gradients and quadrupole couplings", "method": {"name": "r²SCAN", "program": "dft", "known_error": "These runs use's own PAW data, which differ from the ground state's."}, "notes": ["The gradients are for atoms at rest. Vzz is the tensor's principal value of largest size. A coupling is the size of eQVzz/h, for the isotope's tabulated quadrupole moment Q (Stone, IAEA, INDC(NDS)-0833, 2021).", "Spin–orbit coupling is left out, which can move the gradients at and beside Au. In our tests it moved some heavy elements' by next to nothing, and Bi's in Bi₂Se₃ by over half."], "caution": "Some of these results are doubtful; see the notes after them.", "structure": {"cell": {"a": 8.164, "c": 4.293}, "sites": [["Sr", "2a", 0, 0, 0], ["Ca", "4h", 0.1556, 0.6556, 0.5], ["Au", "4g", 0.369, 0.869, 0]], "relaxed_in": "r²SCAN", "starting_structure": "a calculated one from the Alexandria database"}, "values": {"sites": {"Sr": {"Vzz_1e21_V_per_m2": 3.53, "asymmetry": 0.0, "isotope": "87Sr", "quadrupole_coupling_size_MHz": 26.1, "highest_NQR_line_MHz": 4.34}, "Ca": {"Vzz_1e21_V_per_m2": 1.89, "asymmetry": 0.4, "isotope": "43Ca", "quadrupole_coupling_size_MHz": 1.86, "highest_NQR_line_MHz": 0.392}, "Au": {"Vzz_1e21_V_per_m2": 15.4, "asymmetry": 0.58, "Vzz_axis": "at right angles to c", "isotope": "197Au", "quadrupole_coupling_size_MHz": 203, "highest_NQR_line_MHz": 107}}}, "ground_state": {"method": "r²SCAN", "program": "dft", "energy_above_hull_meV_per_atom": 54, "magnetic_order": "none"}, "notes_on_the_results": {"notes": ["By Löwdin's projections in the DFT code, Au's d orbitals hold 9.70 electrons, and dxy + dx²−y² − (dxz + dyz)/2 − dz² is +0.01, with z along the axis of Vzz. These counts move charge from anions to cations, so they compare only between sites with like neighbours, and to about 0.03 electron. A positive imbalance makes Vzz more positive, but uneven p orbitals, which aren't counted, often outweigh it.", "The gradient at Au is less sure than the known error says. Those of linear gold(I) were 11 to 38% too small, and those of square-planar gold(III) up to 1.9 mm/s off, most of all where the measured one is near zero.", "At Sr and Ca, a coarser mesh of k-points may change the gradient by up to a quarter, or by 0.04 × 10²¹ V/m² where it is small."]}, "run_times": {"this_property": ["r²SCAN single point with electric field gradients (10 atoms, 1,300 k-points): 2.5 min on 4 vCPUs (Intel Xeon).", "r²SCAN single point with electric field gradients on a coarser k-mesh as a check (10 atoms, 648 k-points): 49 s on 4 vCPUs (Intel Xeon).", "r²SCAN single point (10 atoms, 300 k-points): 26 s on 4 vCPUs (AMD EPYC).", "Together these used 15 vCPU-minutes."]}}